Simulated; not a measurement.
{"material": "BeCu on 4H-SiC(0001)", "family": "contacts to silicon carbide", "design": {"semiconductor": "4H-SiC", "face": "(0001)", "contact": "BeCu"}, "name": "BeCu on 4H-SiC(0001)", "semiconductor": "4H-SiC", "semiconductor_face": "(0001)", "contact": "BeCu", "contact_structure": "relaxed from COD 9008807", "contact_space_group": "Pm-3m", "spin": "none, so any magnetic order is left out", "terminating_element": null, "segregated_element": null, "method": "Periodic cells of alternating semiconductor and contact, each with two interfaces and its own orientation of the contact, which takes the strain. The learned potential PET-MAD chose each cell's endings and arrangement. Our DFT code then relaxed all but the semiconductor's middle in r²SCAN (PAW, 480 eV). A barrier joins r²SCAN's Fermi level to the bulk's HSE06 band edges through the electrostatic potential in that middle, with spin–orbit coupling in the valence edge. It is the named face's, and the interface energy is the mean of that face's and the opposite one's. The interface energy is against the bulk semiconductor and the strained contact, whose strain energy is the learned potential's, at the chemical potentials given, which are in the middle of any range that is left free, and against the pure element for any added atoms. That with no reservoir has each cell at the potentials that favour it least, of those that the two crystals allow. A relaxation has settled once its forces are under 0.12 eV/Å and the next step promises under 0.03 eV, or once they are under 0.35 eV/Å and two steps have gained under 0.03 eV.", "check_against_measurements": {"summary": "This method failed its comparison with measurements on such contacts. Against 8 published barriers of cleanly laid or reacted contacts on bare 6H-SiC, it was 0.39 eV off (root mean square), and 0.18 eV too high on average. Seven more, on oxygen-covered 3C-SiC, were 0.71 eV too low. Over all 15, the difference between two contacts was 0.51 eV off, which is worse than the 0.41 eV of predicting none, and had the right sign in only 12 of 23 pairs that differ by 0.2 eV or more. Most compounds, and interface energies, are unchecked. The calculated gaps are 0.11 to 0.14 eV under the measured ones in Hara's thesis (Kyoto University). So these values are this method's, and aren't known to be a real contact's.", "properties": {}}, "notes": ["on this polar face the barrier is rough, as the potential's slope in the semiconductor's middle is followed in a straight line to the face", "every interface is clean and at 0 K; the search lets the outer 3 to 4 Å of each crystal mix, which for a reactive metal can take up most or all of the contact, as that may be only 11 Å thick", "the search is short and can miss the lowest arrangement, and the barriers have no image lowering or band bending", "the k-mesh is shifted to leave out the zone's centre, so states at a band's very edge aren't sampled; a negative barrier means that the Fermi level lies in the band, and its size is rough", "VASP supplied the band edges' small steps from the k-mesh to the true extrema, and the spin–orbit shift", "the search could add or remove outer atoms, so the element that meets the contact needn't be the one that usually ends this face"], "electron_barrier_eV": 1.33, "hole_barrier_eV": 1.8, "hse06_band_gap_eV": 3.14, "interface_energy_J_per_m2": 2.05, "interface_energy_with_no_reservoir_J_per_m2": 2.13, "values_are": "means over the cells", "cells_without_a_result": 0, "barrier_standard_error_eV": 0.15, "barrier_standard_error_is": "from these cells' scatter", "chemical_potentials_against_the_elements_eV": {"Si": -0.36, "C": -0.36, "Be": -0.11, "Cu": -0.11}, "cells": [{"contact_face": "(100)", "contact_strains_percent": [-0.4, -4.1], "area_angstrom2": 41.0, "formula": "C45Be25Cu24Si46", "electron_barrier_eV": 0.94, "hole_barrier_eV": 2.19, "interface_energy_J_per_m2": 1.88, "rough_electron_barrier_at_the_opposite_face_eV": 1.89, "k_mesh": [6, 4, 1], "largest_force_eV_per_angstrom": 0.091, "relaxation_settled": true, "thickest_mixed_layer_angstrom": 0.2, "contact_atoms": 49, "contact_atoms_over_3.6_angstrom_from_the_semiconductors": 29, "structure_from_the_learned_potential": {"lattice_angstrom": [[0.0, 5.327, 0.0], [-7.689, -2.664, 0.0], [-0.134, -2.484, 34.647]], "species": ["Be", "Be", "Be", "Be", "Be", "Be", "Cu", "Cu", "Cu", "Cu", "Cu", "Cu", "Si", "Be", "Be", "Be", "Be", "Be", "C", "C", "C", "C", "C", "Si", "Si", "Si", "Si", "Si", "C", "C", "C", "C", "C", "Si", "Si", "Si", "Si", "Si", "C", "C", "C", "C", "C", "Si", "Si", "Si", "Si", "Si", "C", "C", "C", "C", "C", "Si", "Si", "Si", "Si", "Si", "C", "C", "C", "C", "C", "Si", "Si", "Si", "Si", "Si", "C", "C", "C", "C", "C", "Si", "Si", "Si", "Si", "Si", "C", "C", "C", "C", "C", "Si", "Si", "Si", "Si", "Si", "C", "C", "C", "C", "C", "Si", "Si", "Si", "Si", "Si", "C", "C", "C", "C", "C", "Si", "Si", "Si", "Si", "Si", "Be", "Be", "Cu", "Cu", "Cu", "Cu", "Cu", "Cu", "Be", "Be", "Be", "Be", "Be", "Be", "Cu", "Cu", "Cu", "Cu", "Cu", "Cu", "Be", "Be", "Be", "Be", "Be", "Be", "Cu", "Cu", "Cu", "Cu", "Cu", "Cu"], "cartesian_positions_angstrom": [[-6.272, 0.041, -15.013], [-1.142, 2.699, -15.0], [-3.717, 0.034, -14.978], [-6.261, 2.69, -14.961], [-3.736, 2.695, -14.956], [-1.139, 0.028, -14.954], [-2.463, 1.339, -13.574], [-5.005, -1.259, -13.572], [-2.461, 4.049, -13.571], [-7.505, -1.291, -13.568], [-5.008, 1.33, -13.566], [-7.508, 1.36, -13.55], [-1.242, 2.691, -12.188], [-3.94, 2.707, -12.152], [-6.248, 0.023, -12.101], [-3.548, 0.033, -12.095], [-0.88, 0.062, -12.081], [-6.231, 2.752, -11.942], [-4.647, 2.663, -10.472], [-7.674, 2.668, -10.46], [-3.085, -0.014, -10.398], [-6.158, -0.02, -10.356], [-1.519, 2.65, -10.331], [-3.1, 1.749, -9.804], [-4.622, -0.9, -9.789], [-1.544, 4.442, -9.778], [-6.155, 1.73, -9.769], [-7.663, -0.906, -9.744], [-3.085, 1.778, -7.895], [-6.154, 1.779, -7.879], [-1.533, 4.444, -7.882], [-4.613, -0.897, -7.879], [-7.689, -0.896, -7.856], [-4.614, 0.882, -7.254], [-3.078, 3.55, -7.254], [-7.69, 0.887, -7.244], [-1.544, 0.889, -7.247], [-6.147, -1.778, -7.238], [-1.542, 0.888, -5.349], [-6.15, -1.777, -5.343], [-7.689, 0.888, -5.348], [-3.074, 3.55, -5.353], [-4.614, 0.887, -5.354], [-7.69, -0.889, -4.727], [-4.612, -0.888, -4.727], [-6.15, 1.774, -4.725], [-1.539, 4.439, -4.727], [-3.078, 1.776, -4.727], [-7.69, -0.888, -2.836], [-4.614, -0.888, -2.836], [-6.152, 1.776, -2.836], [-1.538, 4.44, -2.836], [-3.076, 1.776, -2.836], [-6.152, 0.0, -2.205], [-3.076, 0.0, -2.205], [-4.614, 2.664, -2.205], [0.0, 0.0, -2.205], [-1.538, 2.664, -2.205], [-6.152, 0.0, -0.312], [-3.076, 0.0, -0.312], [-4.614, 2.664, -0.312], [0.0, 0.0, -0.312], [-1.538, 2.664, -0.312], [-7.69, -0.888, 0.312], [-4.614, -0.888, 0.312], [-6.152, 1.776, 0.312], [-1.538, 4.44, 0.312], [-3.076, 1.776, 0.312], [-7.69, -0.888, 2.199], [-4.614, -0.888, 2.199], [-6.152, 1.776, 2.199], [-1.538, 4.44, 2.199], [-3.076, 1.776, 2.199], [-1.538, 0.888, 2.83], [-6.152, -1.776, 2.83], [-7.69, 0.888, 2.83], [-3.076, 3.552, 2.83], [-4.614, 0.888, 2.83], [-1.537, 0.889, 4.734], [-6.152, -1.775, 4.734], [-7.688, 0.891, 4.731], [-3.076, 3.551, 4.731], [-4.611, 0.888, 4.731], [-7.689, -0.883, 5.348], [-4.614, -0.887, 5.35], [-6.146, 1.775, 5.346], [-1.541, 4.438, 5.345], [-3.074, 1.776, 5.351], [-6.142, 1.775, 7.242], [-1.547, 4.439, 7.242], [-3.074, 1.78, 7.251], [-4.615, -0.883, 7.25], [-7.69, -0.88, 7.252], [-7.689, 2.655, 7.828], [-6.144, 0.006, 7.875], [-1.545, 2.67, 7.875], [-3.081, 0.006, 7.877], [-4.608, 2.671, 7.876], [-7.691, 2.635, 9.716], [-3.087, 0.004, 9.783], [-4.606, 2.667, 9.781], [-6.141, 0.002, 9.785], [-1.553, 2.665, 9.786], [-7.69, -0.957, 10.29], [-6.152, 1.834, 10.408], [-1.539, 4.497, 10.408], [-4.574, -0.918, 10.48], [-3.119, 1.746, 10.482], [-6.316, 0.075, 11.683], [-1.373, 2.738, 11.684], [-7.69, 1.6, 12.751], [-7.689, -1.193, 12.777], [-5.165, 1.611, 12.795], [-2.526, 4.276, 12.794], [-5.0, -1.144, 12.842], [-2.692, 1.52, 12.843], [-1.289, 2.844, 14.145], [-6.4, 0.179, 14.149], [-6.409, 2.907, 14.219], [-1.283, 0.242, 14.217], [-3.837, 2.882, 14.253], [-3.854, 0.217, 14.255], [-2.559, 1.555, 15.57], [-5.152, 1.54, 15.574], [-7.692, 1.526, 15.536], [-2.536, 4.202, 15.573], [-5.128, -1.11, 15.574], [-7.692, -1.098, 15.568], [-1.27, 0.211, 16.937], [-3.835, 0.214, 16.928], [-6.416, 0.215, 16.946], [-1.281, 2.878, 16.954], [-3.843, 2.876, 16.931], [-6.425, 2.875, 16.934], [-2.568, 1.542, 18.328], [-5.126, 1.543, 18.317], [-7.689, 1.538, 18.33], [-2.565, 4.212, 18.334], [-5.123, -1.116, 18.306], [-7.69, -1.112, 18.324]]}, "structure_relaxed_in_r2scan": {"lattice_angstrom": [[0.0, 5.327, 0.0], [-7.689, -2.664, 0.0], [-0.109, -2.476, 34.733]], "species": ["Be", "Be", "Be", "Be", "Be", "Be", "Cu", "Cu", "Cu", "Cu", "Cu", "Cu", "Si", "Be", "Be", "Be", "Be", "Be", "C", "C", "C", "C", "C", "Si", "Si", "Si", "Si", "Si", "C", "C", "C", "C", "C", "Si", "Si", "Si", "Si", "Si", "C", "C", "C", "C", "C", "Si", "Si", "Si", "Si", "Si", "C", "C", "C", "C", "C", "Si", "Si", "Si", "Si", "Si", "C", "C", "C", "C", "C", "Si", "Si", "Si", "Si", "Si", "C", "C", "C", "C", "C", "Si", "Si", "Si", "Si", "Si", "C", "C", "C", "C", "C", "Si", "Si", "Si", "Si", "Si", "C", "C", "C", "C", "C", "Si", "Si", "Si", "Si", "Si", "C", "C", "C", "C", "C", "Si", "Si", "Si", "Si", "Si", "Be", "Be", "Cu", "Cu", "Cu", "Cu", "Cu", "Cu", "Be", "Be", "Be", "Be", "Be", "Be", "Cu", "Cu", "Cu", "Cu", "Cu", "Cu", "Be", "Be", "Be", "Be", "Be", "Be", "Cu", "Cu", "Cu", "Cu", "Cu", "Cu"], "cartesian_positions_angstrom": [[-6.262, 0.044, -15.004], [-1.158, 2.7, -15.026], [-3.73, 0.039, -14.985], [-6.265, 2.693, -14.968], [-3.771, 2.694, -14.965], [-1.155, 0.034, -14.987], [-2.464, 1.349, -13.6], [-5.012, -1.258, -13.583], [-2.458, 4.046, -13.594], [-7.527, -1.285, -13.588], [-5.016, 1.332, -13.573], [-7.525, 1.362, -13.576], [-1.254, 2.687, -12.168], [-3.946, 2.706, -12.15], [-6.233, 0.031, -12.094], [-3.542, 0.042, -12.09], [-0.859, 0.054, -12.057], [-6.22, 2.763, -11.922], [-4.638, 2.663, -10.46], [-7.669, 2.67, -10.456], [-3.086, -0.015, -10.388], [-6.155, -0.022, -10.35], [-1.51, 2.649, -10.324], [-3.099, 1.746, -9.795], [-4.618, -0.897, -9.779], [-1.542, 4.443, -9.77], [-6.148, 1.725, -9.762], [-7.656, -0.902, -9.734], [-3.08, 1.779, -7.886], [-6.15, 1.781, -7.874], [-1.53, 4.445, -7.877], [-4.612, -0.897, -7.869], [-7.687, -0.898, -7.849], [-4.611, 0.882, -7.254], [-3.076, 3.551, -7.253], [-7.687, 0.887, -7.246], [-1.541, 0.89, -7.246], [-6.146, -1.777, -7.236], [-1.541, 0.888, -5.346], [-6.15, -1.778, -5.339], [-7.688, 0.889, -5.348], [-3.072, 3.55, -5.35], [-4.614, 0.887, -5.351], [-7.69, -0.888, -4.73], [-4.611, -0.889, -4.73], [-6.15, 1.775, -4.728], [-1.538, 4.439, -4.73], [-3.077, 1.776, -4.73], [-7.69, -0.888, -2.836], [-4.614, -0.888, -2.836], [-6.152, 1.776, -2.836], [-1.538, 4.44, -2.836], [-3.076, 1.776, -2.836], [-6.152, 0.0, -2.205], [-3.076, 0.0, -2.205], [-4.614, 2.664, -2.205], [0.0, 0.0, -2.205], [-1.538, 2.664, -2.205], [-6.152, 0.0, -0.312], [-3.076, 0.0, -0.312], [-4.614, 2.664, -0.312], [0.0, 0.0, -0.312], [-1.538, 2.664, -0.312], [-7.69, -0.888, 0.312], [-4.614, -0.888, 0.312], [-6.152, 1.776, 0.312], [-1.538, 4.44, 0.312], [-3.076, 1.776, 0.312], [-7.69, -0.888, 2.199], [-4.614, -0.888, 2.199], [-6.152, 1.776, 2.199], [-1.538, 4.44, 2.199], [-3.076, 1.776, 2.199], [-1.538, 0.888, 2.83], [-6.152, -1.776, 2.83], [-7.69, 0.888, 2.83], [-3.076, 3.552, 2.83], [-4.614, 0.888, 2.83], [-1.541, 0.887, 4.727], [-6.154, -1.777, 4.727], [-7.692, 0.888, 4.726], [-3.08, 3.55, 4.725], [-4.614, 0.886, 4.726], [-7.692, -0.887, 5.346], [-4.617, -0.889, 5.348], [-6.151, 1.774, 5.344], [-1.544, 4.437, 5.343], [-3.078, 1.776, 5.348], [-6.15, 1.771, 7.236], [-1.549, 4.435, 7.234], [-3.078, 1.774, 7.24], [-4.62, -0.891, 7.24], [-7.694, -0.888, 7.241], [-7.695, 2.651, 7.838], [-6.15, -0.001, 7.869], [-1.547, 2.663, 7.87], [-3.087, -0.001, 7.872], [-4.612, 2.662, 7.875], [-7.698, 2.628, 9.733], [-3.094, -0.009, 9.765], [-4.608, 2.654, 9.773], [-6.148, -0.01, 9.763], [-1.551, 2.655, 9.764], [-7.694, -0.956, 10.302], [-6.146, 1.813, 10.416], [-1.562, 4.476, 10.417], [-4.58, -0.932, 10.489], [-3.116, 1.729, 10.491], [-6.287, 0.061, 11.685], [-1.404, 2.722, 11.682], [-7.68, 1.595, 12.782], [-7.684, -1.174, 12.766], [-5.182, 1.61, 12.802], [-2.496, 4.276, 12.803], [-4.974, -1.131, 12.818], [-2.709, 1.524, 12.818], [-1.293, 2.812, 14.153], [-6.384, 0.145, 14.161], [-6.39, 2.959, 14.218], [-1.288, 0.295, 14.211], [-3.847, 2.89, 14.242], [-3.838, 0.231, 14.243], [-2.569, 1.569, 15.576], [-5.149, 1.544, 15.563], [-7.685, 1.534, 15.492], [-2.526, 4.207, 15.557], [-5.106, -1.092, 15.585], [-7.689, -1.086, 15.581], [-1.262, 0.222, 16.951], [-3.828, 0.223, 16.954], [-6.416, 0.227, 16.962], [-1.268, 2.89, 16.988], [-3.839, 2.884, 16.955], [-6.415, 2.886, 16.938], [-2.564, 1.547, 18.391], [-5.121, 1.557, 18.378], [-7.67, 1.554, 18.398], [-2.556, 4.226, 18.394], [-5.114, -1.106, 18.368], [-7.672, -1.111, 18.394]]}}, {"contact_face": "(110)", "contact_strains_percent": [1.7, -0.4], "area_angstrom2": 41.0, "formula": "C45Be27Cu28Si46", "electron_barrier_eV": 1.63, "hole_barrier_eV": 1.5, "interface_energy_J_per_m2": 1.96, "rough_electron_barrier_at_the_opposite_face_eV": 1.86, "k_mesh": [6, 4, 1], "largest_force_eV_per_angstrom": 0.085, "relaxation_settled": true, "thickest_mixed_layer_angstrom": 0.1, "contact_atoms": 55, "contact_atoms_over_3.6_angstrom_from_the_semiconductors": 36, "structure_from_the_learned_potential": {"lattice_angstrom": [[0.0, 5.327, 0.0], [-7.689, -2.664, 0.0], [2.312, 1.667, 36.141]], "species": ["Be", "Be", "Be", "Be", "Cu", "Cu", "Cu", "Cu", "Cu", "Cu", "Cu", "Cu", "Be", "Be", "Be", "Be", "C", "C", "C", "C", "C", "Si", "Si", "Si", "Si", "Si", "C", "C", "C", "C", "C", "Si", "Si", "Si", "Si", "Si", "C", "C", "C", "C", "C", "Si", "Si", "Si", "Si", "Si", "C", "C", "C", "C", "C", "Si", "Si", "Si", "Si", "Si", "C", "C", "C", "C", "C", "Si", "Si", "Si", "Si", "Si", "C", "C", "C", "C", "C", "Si", "Si", "Si", "Si", "Si", "C", "C", "C", "C", "C", "Si", "Si", "Si", "Si", "Si", "C", "C", "C", "C", "C", "Si", "Si", "Si", "Si", "Si", "C", "C", "C", "C", "C", "Si", "Si", "Si", "Si", "Si", "Cu", "Cu", "Cu", "Si", "Cu", "Be", "Be", "Be", "Be", "Be", "Be", "Be", "Cu", "Cu", "Cu", "Cu", "Cu", "Be", "Cu", "Be", "Cu", "Be", "Cu", "Be", "Cu", "Be", "Cu", "Be", "Cu", "Be", "Cu", "Be", "Cu", "Be", "Cu", "Be", "Cu", "Be", "Cu", "Be"], "cartesian_positions_angstrom": [[-4.215, 2.688, -14.118], [-0.396, 0.024, -14.12], [-0.368, 2.698, -13.999], [-4.243, 0.034, -14.002], [-2.303, 4.023, -13.976], [-2.308, 1.36, -13.976], [-6.15, 1.388, -13.904], [-6.151, -1.332, -13.901], [-4.187, -1.392, -12.245], [-0.425, 1.27, -12.245], [-4.231, 1.454, -12.23], [-0.38, 4.12, -12.23], [-2.14, 2.695, -12.136], [-2.472, 0.032, -12.137], [-6.153, 0.005, -12.08], [-6.15, 2.754, -11.864], [-4.669, 2.664, -10.439], [-7.637, 2.664, -10.436], [-1.532, 2.651, -10.432], [-3.084, -0.012, -10.433], [-6.153, 0.003, -10.311], [-3.087, 1.771, -9.813], [-1.53, 4.434, -9.813], [-4.625, -0.88, -9.757], [-7.682, -0.881, -9.757], [-6.152, 1.741, -9.709], [-3.083, 1.775, -7.903], [-1.533, 4.438, -7.903], [-4.607, -0.895, -7.867], [-0.009, 1.768, -7.867], [-6.153, 1.782, -7.841], [-1.546, 0.882, -7.256], [-3.069, 3.546, -7.256], [-4.607, 0.885, -7.24], [-0.008, 3.548, -7.24], [-6.152, -1.77, -7.23], [-1.541, 0.885, -5.356], [-6.151, -1.773, -5.341], [-7.692, 0.888, -5.347], [-3.072, 3.548, -5.356], [-4.61, 0.888, -5.347], [-7.693, -0.889, -4.725], [-4.61, -0.889, -4.725], [-6.152, 1.775, -4.725], [-1.54, 4.439, -4.725], [-3.074, 1.775, -4.725], [-7.69, -0.888, -2.836], [-4.614, -0.888, -2.836], [-6.152, 1.776, -2.836], [-1.538, 4.44, -2.836], [-3.076, 1.776, -2.836], [-6.152, 0.0, -2.205], [-3.076, 0.0, -2.205], [-4.614, 2.664, -2.205], [0.0, 0.0, -2.205], [-1.538, 2.664, -2.205], [-6.152, 0.0, -0.312], [-3.076, 0.0, -0.312], [-4.614, 2.664, -0.312], [0.0, 0.0, -0.312], [-1.538, 2.664, -0.312], [-7.69, -0.888, 0.312], [-4.614, -0.888, 0.312], [-6.152, 1.776, 0.312], [-1.538, 4.44, 0.312], [-3.076, 1.776, 0.312], [-7.69, -0.888, 2.199], [-4.614, -0.888, 2.199], [-6.152, 1.776, 2.199], [-1.538, 4.44, 2.199], [-3.076, 1.776, 2.199], [-1.538, 0.888, 2.83], [-6.152, -1.776, 2.83], [-7.69, 0.888, 2.83], [-3.076, 3.552, 2.83], [-4.614, 0.888, 2.83], [-1.538, 0.89, 4.727], [-6.151, -1.773, 4.727], [-7.689, 0.89, 4.727], [-3.076, 3.551, 4.726], [-4.612, 0.888, 4.726], [-7.689, -0.886, 5.349], [-4.612, -0.888, 5.351], [-6.148, 1.778, 5.347], [-1.54, 4.442, 5.347], [-3.077, 1.776, 5.352], [-1.542, 4.442, 7.239], [-6.146, 1.779, 7.239], [-3.078, 1.776, 7.245], [-4.61, -0.887, 7.244], [-7.689, -0.886, 7.243], [-7.689, 2.658, 7.856], [-6.144, 0.004, 7.862], [-1.545, 2.668, 7.862], [-3.078, 0.004, 7.882], [-4.611, 2.668, 7.883], [-7.69, 2.652, 9.749], [-1.546, 2.67, 9.762], [-6.145, 0.006, 9.762], [-3.076, 0.006, 9.79], [-4.615, 2.669, 9.791], [-7.689, -0.894, 10.325], [-6.158, 1.781, 10.424], [-1.534, 4.445, 10.424], [-4.62, -0.882, 10.456], [-3.07, 1.781, 10.458], [-5.661, 0.439, 12.599], [-2.012, 3.105, 12.601], [-1.944, 0.288, 12.675], [0.007, 1.705, 12.687], [-5.735, 2.949, 12.678], [0.009, 4.338, 12.689], [-3.747, 1.699, 12.796], [-3.93, -0.97, 12.795], [-5.753, -0.946, 14.508], [-1.927, 1.717, 14.511], [-1.953, 4.34, 14.581], [-5.726, 1.674, 14.583], [-3.817, 0.366, 14.625], [-3.862, 3.032, 14.627], [0.006, 0.324, 14.608], [0.004, 3.067, 14.617], [-5.757, 0.35, 16.458], [-3.828, -0.967, 16.521], [-1.925, 3.019, 16.459], [0.002, 1.697, 16.474], [-5.764, 3.044, 16.454], [-3.853, 1.695, 16.512], [-1.917, 0.374, 16.455], [0.006, 4.358, 16.494], [0.003, 3.024, 18.363], [-5.757, -0.969, 18.355], [-3.839, 3.021, 18.397], [-1.916, 1.693, 18.335], [0.004, 0.368, 18.361], [-5.77, 1.696, 18.323], [-3.843, 0.371, 18.398], [-1.92, 4.361, 18.344], [-1.92, 3.012, 20.224], [0.013, 1.694, 20.26], [-5.762, 3.009, 20.223], [-3.84, 1.696, 20.336], [-1.922, 0.38, 20.226], [-0.006, 4.36, 20.255], [-5.762, 0.384, 20.227], [-3.843, -0.969, 20.296]]}, "structure_relaxed_in_r2scan": {"lattice_angstrom": [[0.0, 5.327, 0.0], [-7.689, -2.664, 0.0], [2.395, 1.681, 36.209]], "species": ["Be", "Be", "Be", "Be", "Cu", "Cu", "Cu", "Cu", "Cu", "Cu", "Cu", "Cu", "Be", "Be", "Be", "Be", "C", "C", "C", "C", "C", "Si", "Si", "Si", "Si", "Si", "C", "C", "C", "C", "C", "Si", "Si", "Si", "Si", "Si", "C", "C", "C", "C", "C", "Si", "Si", "Si", "Si", "Si", "C", "C", "C", "C", "C", "Si", "Si", "Si", "Si", "Si", "C", "C", "C", "C", "C", "Si", "Si", "Si", "Si", "Si", "C", "C", "C", "C", "C", "Si", "Si", "Si", "Si", "Si", "C", "C", "C", "C", "C", "Si", "Si", "Si", "Si", "Si", "C", "C", "C", "C", "C", "Si", "Si", "Si", "Si", "Si", "C", "C", "C", "C", "C", "Si", "Si", "Si", "Si", "Si", "Cu", "Cu", "Cu", "Si", "Cu", "Be", "Be", "Be", "Be", "Be", "Be", "Be", "Cu", "Cu", "Cu", "Cu", "Cu", "Be", "Cu", "Be", "Cu", "Be", "Cu", "Be", "Cu", "Be", "Cu", "Be", "Cu", "Be", "Cu", "Be", "Cu", "Be", "Cu", "Be", "Cu", "Be", "Cu", "Be"], "cartesian_positions_angstrom": [[-4.24, 2.69, -14.162], [-0.418, 0.032, -14.149], [-0.373, 2.683, -14.027], [-4.266, 0.026, -14.028], [-2.319, 4.013, -13.967], [-2.327, 1.365, -13.973], [-6.171, 1.391, -13.926], [-6.168, -1.338, -13.92], [-4.206, -1.408, -12.26], [-0.428, 1.264, -12.256], [-4.248, 1.462, -12.262], [-0.388, 4.119, -12.25], [-2.151, 2.692, -12.113], [-2.484, 0.027, -12.122], [-6.153, 0.022, -12.088], [-6.166, 2.737, -11.895], [-4.651, 2.663, -10.433], [-7.635, 2.661, -10.434], [-1.529, 2.654, -10.412], [-3.067, -0.01, -10.404], [-6.143, 0.002, -10.313], [-3.079, 1.768, -9.799], [-1.52, 4.434, -9.798], [-4.613, -0.884, -9.756], [-7.674, -0.884, -9.758], [-6.144, 1.745, -9.716], [-3.077, 1.78, -7.889], [-1.524, 4.442, -7.889], [-4.602, -0.893, -7.863], [-0.002, 1.771, -7.865], [-6.146, 1.784, -7.844], [-1.539, 0.887, -7.252], [-3.064, 3.551, -7.251], [-4.604, 0.887, -7.241], [0.001, 3.55, -7.241], [-6.147, -1.769, -7.233], [-1.538, 0.886, -5.351], [-6.149, -1.772, -5.341], [-7.688, 0.888, -5.346], [-3.07, 3.55, -5.351], [-4.61, 0.889, -5.346], [-7.69, -0.887, -4.725], [-4.609, -0.887, -4.726], [-6.149, 1.777, -4.726], [-1.537, 4.44, -4.726], [-3.072, 1.776, -4.726], [-7.69, -0.888, -2.836], [-4.614, -0.888, -2.836], [-6.152, 1.776, -2.836], [-1.538, 4.44, -2.836], [-3.076, 1.776, -2.836], [-6.152, 0.0, -2.205], [-3.076, 0.0, -2.205], [-4.614, 2.664, -2.205], [0.0, 0.0, -2.205], [-1.538, 2.664, -2.205], [-6.152, 0.0, -0.312], [-3.076, 0.0, -0.312], [-4.614, 2.664, -0.312], [0.0, 0.0, -0.312], [-1.538, 2.664, -0.312], [-7.69, -0.888, 0.312], [-4.614, -0.888, 0.312], [-6.152, 1.776, 0.312], [-1.538, 4.44, 0.312], [-3.076, 1.776, 0.312], [-7.69, -0.888, 2.199], [-4.614, -0.888, 2.199], [-6.152, 1.776, 2.199], [-1.538, 4.44, 2.199], [-3.076, 1.776, 2.199], [-1.538, 0.888, 2.83], [-6.152, -1.776, 2.83], [-7.69, 0.888, 2.83], [-3.076, 3.552, 2.83], [-4.614, 0.888, 2.83], [-1.541, 0.885, 4.724], [-6.154, -1.779, 4.724], [-7.692, 0.885, 4.724], [-3.079, 3.548, 4.723], [-4.616, 0.884, 4.723], [-7.692, -0.892, 5.347], [-4.616, -0.892, 5.347], [-6.153, 1.772, 5.346], [-1.542, 4.436, 5.346], [-3.08, 1.772, 5.347], [-1.547, 4.432, 7.231], [-6.155, 1.768, 7.232], [-3.083, 1.768, 7.235], [-4.618, -0.897, 7.235], [-7.696, -0.897, 7.237], [-7.696, 2.645, 7.856], [-6.151, -0.006, 7.859], [-1.551, 2.659, 7.861], [-3.083, -0.007, 7.872], [-4.62, 2.656, 7.873], [-7.701, 2.639, 9.751], [-1.555, 2.654, 9.758], [-6.157, -0.01, 9.756], [-3.089, -0.012, 9.766], [-4.622, 2.652, 9.769], [-7.701, -0.906, 10.321], [-6.159, 1.769, 10.428], [-1.555, 4.434, 10.428], [-4.626, -0.903, 10.449], [-3.087, 1.759, 10.453], [-5.676, 0.477, 12.628], [-1.992, 3.148, 12.631], [-1.934, 0.301, 12.686], [0.003, 1.728, 12.679], [-5.745, 2.973, 12.678], [0.015, 4.344, 12.708], [-3.734, 1.717, 12.74], [-3.939, -0.949, 12.74], [-5.755, -0.938, 14.552], [-1.928, 1.728, 14.545], [-1.948, 4.359, 14.644], [-5.731, 1.699, 14.628], [-3.823, 0.376, 14.562], [-3.857, 3.045, 14.567], [0.005, 0.328, 14.591], [0.004, 3.082, 14.618], [-5.758, 0.363, 16.487], [-3.818, -0.96, 16.483], [-1.914, 3.026, 16.492], [0.011, 1.701, 16.478], [-5.758, 3.05, 16.475], [-3.853, 1.708, 16.476], [-1.914, 0.388, 16.485], [0.006, 4.376, 16.497], [0.014, 3.032, 18.399], [-5.746, -0.96, 18.371], [-3.83, 3.032, 18.402], [-1.909, 1.7, 18.363], [0.017, 0.381, 18.395], [-5.765, 1.708, 18.348], [-3.835, 0.378, 18.406], [-1.909, 4.373, 18.36], [-1.894, 3.018, 20.246], [0.034, 1.699, 20.334], [-5.738, 3.022, 20.251], [-3.819, 1.703, 20.381], [-1.897, 0.392, 20.245], [0.018, 4.376, 20.316], [-5.751, 0.39, 20.245], [-3.817, -0.955, 20.343]]}}, {"contact_face": "(100)", "contact_strains_percent": [0.7, -0.4], "area_angstrom2": 57.4, "formula": "C63Be45Cu41Si61", "electron_barrier_eV": 1.28, "hole_barrier_eV": 1.85, "interface_energy_J_per_m2": 2.06, "rough_electron_barrier_at_the_opposite_face_eV": 2.32, "k_mesh": [6, 4, 1], "largest_force_eV_per_angstrom": 0.096, "relaxation_settled": true, "thickest_mixed_layer_angstrom": 0.3, "contact_atoms": 86, "contact_atoms_over_3.6_angstrom_from_the_semiconductors": 56, "structure_from_the_learned_potential": {"lattice_angstrom": [[0.0, 5.327, 0.0], [-10.765, -2.664, 0.0], [2.113, 2.807, 36.966]], "species": ["Be", "Be", "Be", "Be", "Be", "Be", "Be", "Be", "Cu", "Cu", "Cu", "Cu", "Cu", "Cu", "Cu", "Cu", "Be", "Be", "Be", "Be", "Be", "Be", "Be", "Cu", "C", "C", "C", "C", "C", "C", "C", "Si", "Si", "Si", "Si", "Si", "Si", "Si", "C", "C", "C", "C", "C", "C", "C", "Si", "Si", "Si", "Si", "Si", "Si", "Si", "C", "C", "C", "C", "C", "C", "C", "Si", "Si", "Si", "Si", "Si", "Si", "Si", "C", "C", "C", "C", "C", "C", "C", "Si", "Si", "Si", "Si", "Si", "Si", "Si", "C", "C", "C", "C", "C", "C", "C", "Si", "Si", "Si", "Si", "Si", "Si", "Si", "C", "C", "C", "C", "C", "C", "C", "Si", "Si", "Si", "Si", "Si", "Si", "Si", "C", "C", "C", "C", "C", "C", "C", "Si", "Si", "Si", "Si", "Si", "Si", "Si", "C", "C", "C", "C", "C", "C", "C", "Si", "Si", "Si", "Si", "Si", "Si", "Si", "C", "C", "C", "C", "C", "C", "C", "Be", "Be", "Si", "Si", "Si", "Si", "Si", "Be", "Be", "Be", "Be", "Cu", "Cu", "Cu", "Cu", "Cu", "Cu", "Cu", "Cu", "Be", "Be", "Be", "Be", "Be", "Be", "Be", "Be", "Cu", "Cu", "Cu", "Cu", "Cu", "Cu", "Cu", "Cu", "Be", "Be", "Be", "Be", "Be", "Be", "Be", "Be", "Cu", "Cu", "Cu", "Cu", "Cu", "Cu", "Cu", "Cu", "Be", "Be", "Be", "Be", "Be", "Be", "Be", "Be", "Cu", "Cu", "Cu", "Cu", "Cu", "Cu", "Cu", "Cu"], "cartesian_positions_angstrom": [[-9.602, 0.072, -14.878], [-4.243, 2.735, -14.892], [-1.542, 2.74, -14.885], [-6.927, 0.068, -14.823], [-6.912, 2.731, -14.821], [-4.252, 0.068, -14.846], [-9.591, 2.732, -14.83], [-1.542, 0.07, -14.795], [-2.931, 1.466, -13.553], [-0.151, 1.465, -13.547], [-0.157, 4.007, -13.537], [-2.928, 4.007, -13.542], [-5.577, 1.409, -13.501], [-8.275, 1.384, -13.493], [-8.262, -1.254, -13.496], [-5.566, -1.28, -13.498], [-1.546, 2.719, -12.105], [-4.374, 2.71, -12.083], [-9.475, 0.048, -12.082], [-6.679, 0.063, -12.062], [-7.161, 2.725, -12.062], [-3.967, 0.096, -12.03], [-9.875, 2.758, -12.029], [-1.545, 0.105, -12.024], [-3.093, 0.001, -10.424], [-10.751, 2.665, -10.424], [-6.169, -0.006, -10.382], [-7.675, 2.658, -10.382], [-1.54, 2.641, -10.366], [-4.606, 2.651, -10.361], [-9.239, -0.012, -10.361], [-1.54, 4.403, -9.792], [-9.209, 1.751, -9.79], [-4.636, -0.913, -9.789], [-10.768, -0.889, -9.779], [-3.077, 1.774, -9.779], [-6.142, 1.762, -9.782], [-7.703, -0.901, -9.782], [-1.539, 4.443, -7.886], [-4.613, -0.887, -7.878], [-9.23, 1.777, -7.878], [-10.767, -0.893, -7.867], [-3.076, 1.769, -7.867], [-6.151, 1.774, -7.867], [-7.693, -0.89, -7.867], [-3.077, 3.548, -7.257], [-10.766, 0.886, -7.257], [-6.154, 3.55, -7.252], [-7.688, 0.886, -7.251], [-1.538, 0.887, -7.249], [-9.229, -1.778, -7.249], [-4.614, 0.885, -7.249], [-1.538, 0.885, -5.346], [-9.227, -1.777, -5.345], [-10.766, 0.888, -5.35], [-6.15, 3.551, -5.347], [-7.691, 0.888, -5.347], [-3.075, 3.552, -5.35], [-4.614, 0.887, -5.346], [-10.765, -0.889, -4.731], [-7.689, -0.889, -4.731], [-9.228, 1.775, -4.731], [-4.613, -0.888, -4.73], [-6.152, 1.775, -4.731], [-1.538, 4.438, -4.73], [-3.076, 1.775, -4.731], [-10.765, -0.888, -2.836], [-7.69, -0.888, -2.836], [-9.227, 1.776, -2.836], [-4.614, -0.888, -2.836], [-6.152, 1.776, -2.836], [-1.538, 4.44, -2.836], [-3.076, 1.776, -2.836], [-9.227, 0.0, -2.205], [-6.152, 0.0, -2.205], [-7.69, 2.664, -2.205], [-3.076, 0.0, -2.205], [-4.614, 2.664, -2.205], [0.0, 0.0, -2.205], [-1.538, 2.664, -2.205], [-9.227, 0.0, -0.312], [-6.152, 0.0, -0.312], [-7.69, 2.664, -0.312], [-3.076, 0.0, -0.312], [-4.614, 2.664, -0.312], [0.0, 0.0, -0.312], [-1.538, 2.664, -0.312], [-10.765, -0.888, 0.312], [-7.69, -0.888, 0.312], [-9.227, 1.776, 0.312], [-4.614, -0.888, 0.312], [-6.152, 1.776, 0.312], [-1.538, 4.44, 0.312], [-3.076, 1.776, 0.312], [-10.765, -0.888, 2.199], [-7.69, -0.888, 2.199], [-9.227, 1.776, 2.199], [-4.614, -0.888, 2.199], [-6.152, 1.776, 2.199], [-1.538, 4.44, 2.199], [-3.076, 1.776, 2.199], [-1.538, 0.888, 2.83], [-9.227, -1.776, 2.83], [-10.765, 0.888, 2.83], [-6.152, 3.552, 2.83], [-7.69, 0.888, 2.83], [-3.076, 3.552, 2.83], [-4.614, 0.888, 2.83], [-1.539, 0.887, 4.732], [-9.234, -1.774, 4.728], [-10.764, 0.887, 4.732], [-6.151, 3.552, 4.72], [-7.693, 0.891, 4.728], [-3.067, 3.553, 4.728], [-4.611, 0.892, 4.728], [-10.774, -0.888, 5.362], [-7.693, -0.89, 5.332], [-9.234, 1.782, 5.355], [-4.608, -0.89, 5.332], [-6.152, 1.778, 5.339], [-1.529, 4.44, 5.363], [-3.07, 1.781, 5.355], [-4.611, -0.896, 7.216], [-7.69, -0.895, 7.217], [-6.151, 1.773, 7.235], [-3.066, 1.787, 7.253], [-9.235, 1.787, 7.253], [-0.011, 1.78, 7.259], [-1.525, 4.443, 7.26], [-6.15, -0.016, 7.825], [-7.69, 2.665, 7.852], [-4.612, 2.665, 7.852], [-9.226, -0.004, 7.858], [-3.076, -0.004, 7.857], [-10.768, -2.647, 7.94], [-1.534, 2.68, 7.94], [-3.09, -0.019, 9.712], [-9.214, -0.021, 9.714], [-6.152, -0.047, 9.722], [-4.628, 2.654, 9.763], [-7.678, 2.653, 9.764], [-10.749, -2.649, 9.821], [-1.556, 2.68, 9.822], [-10.746, -0.845, 10.074], [-1.559, 4.484, 10.075], [-3.062, 1.69, 10.29], [-9.244, 1.689, 10.29], [-6.152, 1.693, 10.294], [-4.578, -0.844, 10.352], [-7.724, -0.845, 10.352], [-10.67, -2.513, 11.537], [-1.636, 2.814, 11.537], [-4.696, 2.725, 11.662], [-7.607, 2.724, 11.662], [-3.426, 4.261, 12.705], [-8.88, -1.067, 12.705], [-9.059, 1.539, 12.743], [-3.246, 1.54, 12.744], [-6.155, -1.083, 12.722], [-6.152, 1.506, 12.755], [-0.832, 4.201, 13.023], [-0.708, 1.538, 13.024], [-4.758, 2.853, 14.05], [-7.55, 2.853, 14.05], [-4.761, 0.239, 14.095], [-7.548, 0.24, 14.096], [-10.149, -2.433, 14.218], [-2.155, 2.894, 14.219], [-2.152, 0.203, 14.241], [-10.153, 0.203, 14.242], [-3.517, 4.204, 15.48], [-6.154, -1.128, 15.387], [-8.789, -1.124, 15.484], [-0.769, 1.547, 15.55], [-3.489, 1.559, 15.47], [-6.153, 1.559, 15.391], [-8.817, 1.559, 15.473], [-0.769, 4.211, 15.549], [-2.152, 2.884, 16.826], [-4.845, 2.874, 16.794], [-7.461, 2.873, 16.795], [-10.153, -2.444, 16.83], [-2.156, 0.21, 16.819], [-4.846, 0.22, 16.78], [-7.462, 0.221, 16.781], [-10.15, 0.211, 16.823], [-3.494, 4.213, 18.138], [-6.154, -1.115, 18.134], [-8.81, -1.117, 18.143], [-0.775, 1.547, 18.133], [-3.488, 1.546, 18.137], [-6.154, 1.546, 18.134], [-8.815, 1.548, 18.143], [-0.771, 4.213, 18.134], [-2.135, 2.881, 19.445], [-4.823, 2.876, 19.459], [-7.485, 2.876, 19.477], [-10.178, -2.448, 19.452], [-2.128, 0.213, 19.454], [-4.818, 0.216, 19.46], [-7.48, 0.217, 19.467], [-10.18, 0.215, 19.438], [-3.477, 4.206, 20.796], [-6.143, -1.113, 20.808], [-8.844, -1.102, 20.793], [-0.771, 1.561, 20.778], [-3.475, 1.55, 20.794], [-6.142, 1.542, 20.81], [-8.845, 1.535, 20.798], [-0.77, 4.199, 20.782]]}, "structure_relaxed_in_r2scan": {"lattice_angstrom": [[0.0, 5.327, 0.0], [-10.765, -2.664, 0.0], [2.115, 2.81, 36.999]], "species": ["Be", "Be", "Be", "Be", "Be", "Be", "Be", "Be", "Cu", "Cu", "Cu", "Cu", "Cu", "Cu", "Cu", "Cu", "Be", "Be", "Be", "Be", "Be", "Be", "Be", "Cu", "C", "C", "C", "C", "C", "C", "C", "Si", "Si", "Si", "Si", "Si", "Si", "Si", "C", "C", "C", "C", "C", "C", "C", "Si", "Si", "Si", "Si", "Si", "Si", "Si", "C", "C", "C", "C", "C", "C", "C", "Si", "Si", "Si", "Si", "Si", "Si", "Si", "C", "C", "C", "C", "C", "C", "C", "Si", "Si", "Si", "Si", "Si", "Si", "Si", "C", "C", "C", "C", "C", "C", "C", "Si", "Si", "Si", "Si", "Si", "Si", "Si", "C", "C", "C", "C", "C", "C", "C", "Si", "Si", "Si", "Si", "Si", "Si", "Si", "C", "C", "C", "C", "C", "C", "C", "Si", "Si", "Si", "Si", "Si", "Si", "Si", "C", "C", "C", "C", "C", "C", "C", "Si", "Si", "Si", "Si", "Si", "Si", "Si", "C", "C", "C", "C", "C", "C", "C", "Be", "Be", "Si", "Si", "Si", "Si", "Si", "Be", "Be", "Be", "Be", "Cu", "Cu", "Cu", "Cu", "Cu", "Cu", "Cu", "Cu", "Be", "Be", "Be", "Be", "Be", "Be", "Be", "Be", "Cu", "Cu", "Cu", "Cu", "Cu", "Cu", "Cu", "Cu", "Be", "Be", "Be", "Be", "Be", "Be", "Be", "Be", "Cu", "Cu", "Cu", "Cu", "Cu", "Cu", "Cu", "Cu", "Be", "Be", "Be", "Be", "Be", "Be", "Be", "Be", "Cu", "Cu", "Cu", "Cu", "Cu", "Cu", "Cu", "Cu"], "cartesian_positions_angstrom": [[-9.594, 0.075, -14.857], [-4.245, 2.733, -14.869], [-1.547, 2.745, -14.816], [-6.924, 0.067, -14.816], [-6.915, 2.734, -14.817], [-4.248, 0.071, -14.834], [-9.588, 2.729, -14.816], [-1.547, 0.065, -14.739], [-2.946, 1.454, -13.528], [-0.139, 1.452, -13.536], [-0.136, 4.011, -13.507], [-2.95, 4.015, -13.505], [-5.579, 1.409, -13.504], [-8.258, 1.384, -13.494], [-8.259, -1.254, -13.504], [-5.571, -1.275, -13.504], [-1.542, 2.708, -12.093], [-4.361, 2.72, -12.071], [-9.485, 0.041, -12.074], [-6.695, 0.062, -12.049], [-7.129, 2.742, -12.048], [-4.043, 0.104, -11.976], [-9.824, 2.775, -11.983], [-1.54, 0.097, -12.001], [-3.084, 0.002, -10.432], [-10.757, 2.666, -10.431], [-6.156, -0.011, -10.391], [-7.683, 2.654, -10.394], [-1.538, 2.64, -10.365], [-4.607, 2.644, -10.367], [-9.236, -0.019, -10.369], [-1.538, 4.397, -9.772], [-9.21, 1.74, -9.782], [-4.631, -0.925, -9.778], [-10.768, -0.888, -9.766], [-3.073, 1.775, -9.767], [-6.142, 1.758, -9.775], [-7.7, -0.904, -9.776], [-1.538, 4.445, -7.882], [-4.61, -0.883, -7.881], [-9.231, 1.78, -7.883], [-10.767, -0.893, -7.868], [-3.075, 1.771, -7.868], [-6.153, 1.776, -7.873], [-7.69, -0.889, -7.874], [-3.076, 3.55, -7.251], [-10.765, 0.886, -7.251], [-6.153, 3.552, -7.251], [-7.69, 0.888, -7.251], [-1.538, 0.889, -7.244], [-9.228, -1.774, -7.247], [-4.614, 0.89, -7.247], [-1.538, 0.887, -5.346], [-9.227, -1.776, -5.347], [-10.767, 0.89, -5.351], [-6.15, 3.554, -5.35], [-7.692, 0.89, -5.35], [-3.075, 3.553, -5.351], [-4.615, 0.888, -5.347], [-10.766, -0.887, -4.73], [-7.69, -0.886, -4.73], [-9.228, 1.777, -4.729], [-4.613, -0.887, -4.729], [-6.152, 1.778, -4.73], [-1.538, 4.44, -4.728], [-3.076, 1.776, -4.729], [-10.765, -0.888, -2.836], [-7.69, -0.888, -2.836], [-9.227, 1.776, -2.836], [-4.614, -0.888, -2.836], [-6.152, 1.776, -2.836], [-1.538, 4.44, -2.836], [-3.076, 1.776, -2.836], [-9.227, 0.0, -2.205], [-6.152, 0.0, -2.205], [-7.69, 2.664, -2.205], [-3.076, 0.0, -2.205], [-4.614, 2.664, -2.205], [0.0, 0.0, -2.205], [-1.538, 2.664, -2.205], [-9.227, 0.0, -0.312], [-6.152, 0.0, -0.312], [-7.69, 2.664, -0.312], [-3.076, 0.0, -0.312], [-4.614, 2.664, -0.312], [0.0, 0.0, -0.312], [-1.538, 2.664, -0.312], [-10.765, -0.888, 0.312], [-7.69, -0.888, 0.312], [-9.227, 1.776, 0.312], [-4.614, -0.888, 0.312], [-6.152, 1.776, 0.312], [-1.538, 4.44, 0.312], [-3.076, 1.776, 0.312], [-10.765, -0.888, 2.199], [-7.69, -0.888, 2.199], [-9.227, 1.776, 2.199], [-4.614, -0.888, 2.199], [-6.152, 1.776, 2.199], [-1.538, 4.44, 2.199], [-3.076, 1.776, 2.199], [-1.538, 0.888, 2.83], [-9.227, -1.776, 2.83], [-10.765, 0.888, 2.83], [-6.152, 3.552, 2.83], [-7.69, 0.888, 2.83], [-3.076, 3.552, 2.83], [-4.614, 0.888, 2.83], [-1.538, 0.888, 4.732], [-9.233, -1.773, 4.728], [-10.765, 0.888, 4.732], [-6.152, 3.55, 4.721], [-7.692, 0.89, 4.73], [-3.07, 3.554, 4.728], [-4.611, 0.89, 4.731], [-10.773, -0.886, 5.358], [-7.692, -0.891, 5.331], [-9.234, 1.782, 5.348], [-4.611, -0.891, 5.331], [-6.152, 1.775, 5.335], [-1.531, 4.441, 5.358], [-3.069, 1.782, 5.349], [-4.615, -0.895, 7.219], [-7.689, -0.896, 7.219], [-6.151, 1.772, 7.238], [-3.071, 1.785, 7.246], [-9.233, 1.785, 7.245], [-0.009, 1.783, 7.256], [-1.53, 4.446, 7.256], [-6.152, -0.017, 7.826], [-7.692, 2.663, 7.841], [-4.612, 2.664, 7.842], [-9.224, -0.002, 7.85], [-3.08, -0.002, 7.851], [-10.766, -2.649, 7.924], [-1.538, 2.679, 7.926], [-3.094, -0.029, 9.713], [-9.21, -0.03, 9.712], [-6.152, -0.056, 9.742], [-4.63, 2.643, 9.758], [-7.676, 2.643, 9.757], [-10.746, -2.662, 9.808], [-1.56, 2.665, 9.812], [-10.744, -0.861, 10.057], [-1.562, 4.466, 10.059], [-3.064, 1.68, 10.29], [-9.242, 1.68, 10.288], [-6.153, 1.69, 10.298], [-4.573, -0.864, 10.352], [-7.731, -0.866, 10.35], [-10.706, -2.533, 11.509], [-1.6, 2.796, 11.515], [-4.669, 2.706, 11.652], [-7.637, 2.704, 11.65], [-3.434, 4.253, 12.729], [-8.873, -1.072, 12.724], [-9.081, 1.549, 12.731], [-3.23, 1.544, 12.733], [-6.158, -1.09, 12.722], [-6.148, 1.524, 12.751], [-0.853, 4.202, 13.02], [-0.694, 1.526, 13.02], [-4.753, 2.839, 14.068], [-7.553, 2.842, 14.067], [-4.76, 0.26, 14.09], [-7.549, 0.261, 14.089], [-10.164, -2.458, 14.242], [-2.135, 2.864, 14.238], [-2.16, 0.23, 14.245], [-10.152, 0.224, 14.238], [-3.508, 4.2, 15.455], [-6.154, -1.126, 15.363], [-8.797, -1.122, 15.458], [-0.754, 1.546, 15.545], [-3.493, 1.562, 15.48], [-6.153, 1.559, 15.388], [-8.814, 1.558, 15.474], [-0.784, 4.214, 15.54], [-2.153, 2.874, 16.844], [-4.845, 2.876, 16.809], [-7.468, 2.873, 16.809], [-10.146, -2.455, 16.844], [-2.152, 0.221, 16.836], [-4.838, 0.221, 16.786], [-7.468, 0.226, 16.779], [-10.151, 0.224, 16.831], [-3.485, 4.212, 18.158], [-6.159, -1.11, 18.151], [-8.815, -1.111, 18.167], [-0.765, 1.55, 18.153], [-3.486, 1.545, 18.179], [-6.159, 1.544, 18.168], [-8.816, 1.544, 18.18], [-0.769, 4.213, 18.152], [-2.122, 2.885, 19.475], [-4.822, 2.885, 19.473], [-7.495, 2.883, 19.503], [-10.179, -2.452, 19.476], [-2.115, 0.213, 19.482], [-4.816, 0.211, 19.479], [-7.489, 0.212, 19.5], [-10.184, 0.221, 19.477], [-3.474, 4.208, 20.841], [-6.14, -1.114, 20.847], [-8.851, -1.107, 20.855], [-0.762, 1.558, 20.844], [-3.468, 1.551, 20.841], [-6.142, 1.546, 20.849], [-8.854, 1.54, 20.858], [-0.762, 4.206, 20.848]]}}, {"contact_face": "(210)", "contact_strains_percent": [2.9, -0.4], "area_angstrom2": 32.8, "formula": "C36Be20Cu20Si36", "electron_barrier_eV": 1.47, "hole_barrier_eV": 1.66, "interface_energy_J_per_m2": 2.29, "rough_electron_barrier_at_the_opposite_face_eV": 1.79, "k_mesh": [6, 4, 1], "largest_force_eV_per_angstrom": 0.06, "relaxation_settled": true, "thickest_mixed_layer_angstrom": 0.0, "contact_atoms": 40, "contact_atoms_over_3.6_angstrom_from_the_semiconductors": 25, "structure_from_the_learned_potential": {"lattice_angstrom": [[0.0, 5.327, 0.0], [-6.152, 0.0, 0.0], [-0.604, 1.485, 34.847]], "species": ["Cu", "Cu", "Be", "Be", "Cu", "Cu", "Be", "Be", "Cu", "Cu", "Be", "Be", "C", "C", "C", "C", "Si", "Si", "Si", "Si", "C", "C", "C", "C", "Si", "Si", "Si", "Si", "C", "C", "C", "C", "Si", "Si", "Si", "Si", "C", "C", "C", "C", "Si", "Si", "Si", "Si", "C", "C", "C", "C", "Si", "Si", "Si", "Si", "C", "C", "C", "C", "Si", "Si", "Si", "Si", "C", "C", "C", "C", "Si", "Si", "Si", "Si", "C", "C", "C", "C", "Si", "Si", "Si", "Si", "C", "C", "C", "C", "Si", "Si", "Si", "Si", "Cu", "Cu", "Be", "Be", "Cu", "Cu", "Be", "Be", "Cu", "Cu", "Be", "Be", "Cu", "Cu", "Be", "Be", "Cu", "Cu", "Be", "Be", "Cu", "Cu", "Be", "Be", "Cu", "Cu", "Be", "Be"], "cartesian_positions_angstrom": [[-1.37, 1.392, -14.379], [-1.376, 4.106, -14.345], [-3.332, 0.111, -14.015], [-3.256, 2.738, -13.944], [-5.162, 1.405, -13.483], [-5.132, 4.081, -13.473], [-0.824, 2.749, -12.4], [-0.48, 0.03, -12.298], [-2.704, 4.174, -12.247], [-2.597, 1.354, -12.232], [-4.558, 2.72, -11.908], [-4.578, 0.162, -11.684], [-1.53, 2.64, -10.52], [-6.109, 0.01, -10.461], [-3.132, 5.324, -10.423], [-4.613, 2.658, -10.229], [-1.525, 4.428, -9.874], [-0.008, 1.769, -9.787], [-3.067, 1.783, -9.754], [-4.639, 4.399, -9.68], [-1.538, 4.434, -7.936], [-0.018, 1.769, -7.878], [-3.057, 1.769, -7.866], [-4.62, 4.454, -7.827], [-3.065, 3.552, -7.25], [-0.016, 3.545, -7.248], [-1.534, 0.872, -7.248], [-4.617, 0.904, -7.235], [-6.158, 3.551, -5.351], [-1.538, 0.879, -5.35], [-3.07, 3.553, -5.353], [-4.614, 0.896, -5.343], [-4.615, 4.44, -4.73], [-6.155, 1.775, -4.724], [-1.538, 4.438, -4.72], [-3.073, 1.776, -4.726], [-4.614, 4.44, -2.836], [-6.152, 1.776, -2.836], [-1.538, 4.44, -2.836], [-3.076, 1.776, -2.836], [-3.076, 5.327, -2.205], [-4.614, 2.664, -2.205], [0.0, 0.0, -2.205], [-1.538, 2.664, -2.205], [-3.076, 5.327, -0.312], [-4.614, 2.664, -0.312], [0.0, 0.0, -0.312], [-1.538, 2.664, -0.312], [-4.614, 4.44, 0.312], [-6.152, 1.776, 0.312], [-1.538, 4.44, 0.312], [-3.076, 1.776, 0.312], [-4.614, 4.44, 2.199], [-6.152, 1.776, 2.199], [-1.538, 4.44, 2.199], [-3.076, 1.776, 2.199], [-6.152, 3.552, 2.83], [-1.538, 0.888, 2.83], [-3.076, 3.552, 2.83], [-4.614, 0.888, 2.83], [-6.151, 3.551, 4.728], [-1.536, 0.89, 4.73], [-3.074, 3.553, 4.726], [-4.612, 0.887, 4.727], [-4.614, 4.437, 5.346], [-6.147, 1.776, 5.352], [-1.536, 4.442, 5.348], [-3.076, 1.778, 5.346], [-4.616, 4.436, 7.238], [-3.08, 1.781, 7.24], [-1.538, 4.445, 7.244], [-6.143, 1.777, 7.253], [-1.539, 2.663, 7.85], [-3.089, 5.333, 7.859], [-6.143, 5.325, 7.869], [-4.606, 2.672, 7.892], [-3.107, 5.332, 9.74], [-1.546, 2.658, 9.747], [-6.14, 5.316, 9.793], [-4.602, 2.673, 9.82], [-1.582, 4.444, 10.328], [-6.147, 1.775, 10.377], [-3.07, 1.754, 10.462], [-4.588, 4.449, 10.519], [-1.106, 2.87, 12.2], [-0.986, 0.273, 12.301], [-2.83, 4.29, 12.69], [-2.897, 1.552, 12.767], [-4.768, 2.94, 12.985], [-4.717, 0.172, 12.981], [-0.333, 1.622, 13.914], [-0.379, 4.191, 13.931], [-2.241, 2.906, 14.478], [-2.243, 0.25, 14.507], [-4.121, 1.577, 14.815], [-4.091, 4.224, 14.881], [-5.844, 0.24, 15.586], [-5.838, 2.906, 15.64], [-1.526, 1.584, 16.213], [-1.526, 4.227, 16.204], [-3.399, 0.242, 16.771], [-3.409, 2.902, 16.757], [-5.245, 1.553, 17.377], [-5.253, 4.255, 17.362], [-0.945, 0.24, 17.952], [-0.928, 2.904, 17.969], [-2.695, 1.575, 18.61], [-2.681, 4.232, 18.64], [-4.511, 0.227, 19.1], [-4.53, 2.921, 19.088], [-0.201, 1.553, 19.613], [-0.224, 4.25, 19.63]]}, "structure_relaxed_in_r2scan": {"lattice_angstrom": [[0.0, 5.327, 0.0], [-6.152, 0.0, 0.0], [-0.527, 1.441, 34.908]], "species": ["Cu", "Cu", "Be", "Be", "Cu", "Cu", "Be", "Be", "Cu", "Cu", "Be", "Be", "C", "C", "C", "C", "Si", "Si", "Si", "Si", "C", "C", "C", "C", "Si", "Si", "Si", "Si", "C", "C", "C", "C", "Si", "Si", "Si", "Si", "C", "C", "C", "C", "Si", "Si", "Si", "Si", "C", "C", "C", "C", "Si", "Si", "Si", "Si", "C", "C", "C", "C", "Si", "Si", "Si", "Si", "C", "C", "C", "C", "Si", "Si", "Si", "Si", "C", "C", "C", "C", "Si", "Si", "Si", "Si", "C", "C", "C", "C", "Si", "Si", "Si", "Si", "Cu", "Cu", "Be", "Be", "Cu", "Cu", "Be", "Be", "Cu", "Cu", "Be", "Be", "Cu", "Cu", "Be", "Be", "Cu", "Cu", "Be", "Be", "Cu", "Cu", "Be", "Be", "Cu", "Cu", "Be", "Be"], "cartesian_positions_angstrom": [[-1.408, 1.419, -14.399], [-1.425, 4.149, -14.356], [-3.371, 0.158, -14.068], [-3.296, 2.762, -13.962], [-5.197, 1.425, -13.488], [-5.151, 4.113, -13.489], [-0.838, 2.779, -12.422], [-0.511, 0.038, -12.291], [-2.737, 4.231, -12.282], [-2.618, 1.383, -12.255], [-4.555, 2.755, -11.921], [-4.607, 0.197, -11.667], [-1.509, 2.636, -10.505], [-6.101, 0.006, -10.468], [-3.122, 5.318, -10.423], [-4.601, 2.648, -10.244], [-1.516, 4.42, -9.872], [0.004, 1.766, -9.777], [-3.051, 1.778, -9.755], [-4.626, 4.387, -9.685], [-1.53, 4.432, -7.932], [-0.008, 1.764, -7.873], [-3.05, 1.764, -7.866], [-4.614, 4.447, -7.833], [-3.058, 3.546, -7.251], [-0.01, 3.541, -7.248], [-1.527, 0.869, -7.245], [-4.61, 0.897, -7.237], [-6.154, 3.546, -5.351], [-1.534, 0.874, -5.348], [-3.068, 3.547, -5.353], [-4.61, 0.89, -5.345], [-4.612, 4.437, -4.731], [-6.151, 1.771, -4.725], [-1.536, 4.434, -4.722], [-3.07, 1.771, -4.726], [-4.614, 4.44, -2.836], [-6.152, 1.776, -2.836], [-1.538, 4.44, -2.836], [-3.076, 1.776, -2.836], [-3.076, 5.327, -2.205], [-4.614, 2.664, -2.205], [0.0, 0.0, -2.205], [-1.538, 2.664, -2.205], [-3.076, 5.327, -0.312], [-4.614, 2.664, -0.312], [0.0, 0.0, -0.312], [-1.538, 2.664, -0.312], [-4.614, 4.44, 0.312], [-6.152, 1.776, 0.312], [-1.538, 4.44, 0.312], [-3.076, 1.776, 0.312], [-4.614, 4.44, 2.199], [-6.152, 1.776, 2.199], [-1.538, 4.44, 2.199], [-3.076, 1.776, 2.199], [-6.152, 3.552, 2.83], [-1.538, 0.888, 2.83], [-3.076, 3.552, 2.83], [-4.614, 0.888, 2.83], [-6.153, 3.55, 4.725], [-1.538, 0.891, 4.726], [-3.077, 3.553, 4.725], [-4.615, 0.885, 4.724], [-4.617, 4.437, 5.348], [-6.148, 1.775, 5.351], [-1.538, 4.445, 5.345], [-3.081, 1.778, 5.344], [-4.618, 4.437, 7.239], [-3.086, 1.781, 7.233], [-1.539, 4.45, 7.235], [-6.145, 1.778, 7.247], [-1.544, 2.668, 7.835], [-3.089, 5.334, 7.861], [-6.146, 5.329, 7.873], [-4.61, 2.673, 7.897], [-3.098, 5.336, 9.74], [-1.557, 2.667, 9.71], [-6.137, 5.328, 9.8], [-4.604, 2.676, 9.825], [-1.576, 4.439, 10.337], [-6.168, 1.8, 10.378], [-3.057, 1.76, 10.466], [-4.586, 4.457, 10.513], [-1.098, 2.855, 12.228], [-1.009, 0.273, 12.297], [-2.834, 4.265, 12.714], [-2.935, 1.578, 12.749], [-4.796, 2.961, 13.039], [-4.728, 0.149, 13.04], [-0.346, 1.602, 13.917], [-0.422, 4.208, 13.969], [-2.238, 2.89, 14.487], [-2.256, 0.26, 14.498], [-4.114, 1.574, 14.837], [-4.045, 4.216, 14.986], [-5.818, 0.24, 15.58], [-5.836, 2.896, 15.639], [-1.517, 1.553, 16.248], [-1.541, 4.243, 16.212], [-3.384, 0.248, 16.815], [-3.384, 2.877, 16.797], [-5.228, 1.551, 17.411], [-5.236, 4.247, 17.339], [-0.921, 0.222, 18.006], [-0.914, 2.905, 17.992], [-2.689, 1.573, 18.661], [-2.672, 4.22, 18.682], [-4.526, 0.204, 19.128], [-4.55, 2.933, 19.121], [-0.184, 1.546, 19.659], [-0.224, 4.234, 19.708]]}}], "notes_on_the_results": {"notes": ["the search could add or remove atoms at the chemical potentials given, as if from a reservoir, and the interface energy includes what that gained; had the two crystals been their only source, with pure elements left over, the same cells would give 2.13 J/m², or less if those elements reacted in turn"]}, "run_times": ["structure search with the learned potential PET-MAD, 7 runs (112 to 210 atoms): 805 to 1,076 s each on 16 vCPUs (AMD EPYC, Intel Xeon).", "r²SCAN relaxation in our DFT code, 4 runs (112 to 210 atoms): 107 to 312 s each on 16 vCPUs (Intel Xeon).", "r²SCAN single point in our DFT code (140 atoms): 491 s on 16 vCPUs (Intel Xeon).", "r²SCAN single point in our DFT code, 3 runs (112 to 210 atoms): 65 to 271 s each on 16 vCPUs (AMD EPYC, Intel Xeon)."]}